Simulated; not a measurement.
{"formula": "K3Nb3O6(BO3)2", "space_group": "P-62m", "property": "surface energy and band edges", "of": {"face": "(1 0 -1 1)", "terminations": ["KO2 (out of KO3), with OB at 0.61 Å beneath it as cut", "O (out of KO3), with OB at 0.60 Å beneath it as cut"]}, "method": {"name": "r²SCAN on a slab", "program": "dft"}, "notes": ["The cut shares one plane's atoms unevenly between the two sides, and a face that ends in a whole plane can have very different values.", "The cut breaks 22.4 K–O (2.79 to 3.14 Å) and 6.6 Nb–O (1.96 to 2.04 Å) bonds per nm², for the two new faces together.", "The slab's two sides differ, so its energy and stress are their means, and any pair of numbers is in the order of the terminations.", "The slab is bare and stoichiometric. A learned potential (PET-OMat) chose its cut.", "The remaining notes are on the crystal's structure and ground state.", "A measured crystal that otherwise matches it is reported with a distortion to a lower symmetry, which the calculated one lacks.", "The gap in r²SCAN is typically 20 to 30% too narrow, by our tests."], "caution": "Some of these results are doubtful; see the notes after them.", "values": {"mean_surface_energy_J_per_m2": null, "ionisation_energy_eV": null, "electron_affinity_eV": null}, "structure": {"cell": {"a": 8.826, "c": 3.9}, "sites": [["K", "3f", 0.4048, 0, 0], ["Nb", "3g", 0.7539, 0, 0.5], ["B", "2d", "1/3", "2/3", 0.5], ["O", "3f", 0.736, 0, 0], ["O", "3g", 0.1786, 0, 0.5], ["O", "6k", 0.1891, 0.6861, 0.5]], "relaxed_in": "r²SCAN", "starting_structure": "a calculated one from the Materials Project", "slab": {"atoms": 100, "thickness_A": 17.4, "surface_cell": {"a": 8.83, "b": 9.65, "gamma": 62.8}}}, "ground_state": {"method": "r²SCAN", "program": "dft", "energy_above_hull_meV_per_atom": 0, "magnetic_order": "none"}, "notes_on_the_results": {"notes": ["As cut, the slab has an electric field inside, from a polar cut or from charge that passes between its sides, and it wasn't relaxed. Another termination of this face needn't have one. Such a field tilts a slab's levels, and makes its energy depend on its thickness. So its figures are unreliable, and none is given as a value."], "on_the_method": {"known_error": "None applies, since it gives no value."}}, "run_times": {"this_property": ["The learned potential PET-OMat, first guess at the structure, which DFT may not use (20 atoms): 12 s on 4 vCPUs (AMD EPYC).", "The learned potential PET-OMat, screening and relaxations of candidate slabs, 4 runs (at most 128 atoms): from 2.5 min (1 face) to 11 min (9 faces) on 16 vCPUs (AMD EPYC), summing to 24 min.", "r²SCAN single point, 17 runs: from 11 s (40 atoms, 42 k-points) to 6.5 min (120 atoms, 35 k-points, cell with vacuum) on 16 vCPUs, summing to 29 min.", "r²SCAN single point, 5 runs: from 10 s (20 atoms, 63 k-points) to 25 s (40 atoms, 8 k-points, cell with vacuum) on 4 vCPUs, summing to 72 s.", "r²SCAN relaxation in a fixed cell, 4 runs (cell with vacuum): from 25 s (40 atoms, 10 k-points, 9 steps) to 3.3 min (200 atoms, 2 k-points, 10 steps) on 16 vCPUs, summing to 6.7 min.", "r²SCAN single point with band energies, 2 runs (cell with vacuum): 62 s (60 atoms, 18 k-points, bands at 26 k-points) and 6.8 min (200 atoms, 6 k-points, bands at 14 k-points) on 16 vCPUs.", "r²SCAN single point with band energies (20 atoms, 54 k-points, bands at 1 k-point): 10 s on 4 vCPUs (AMD EPYC).", "HSE06 single point, 3 runs: from 22 s (20 atoms, 54 k-points) to 3.0 min (120 atoms, 2 k-points, cell with vacuum) on 16 vCPUs, summing to 4.9 min.", "Together these used 20 vCPU-hours.", "These runs were for 6 cuts of its faces together."]}}